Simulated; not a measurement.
{"formula": "K2Ti6O13", "space_group": "C2/m", "property": "an insulator's quasiparticle gap, as photoemission measures it", "method": {"name": "G₀W₀, starting from the crystal as relaxed in r²SCAN", "program": "dft", "settings": {"start": "HSE06"}, "as_run": ["G₀W₀ from HSE06, by the DFT code, on the structure that r²SCAN relaxed in the DFT code, with the screening's full dependence on frequency and without spin–orbit coupling or phonons."], "by_quantity": ["band gap, least direct gap: G₀W₀ from HSE06"], "in_general": "One step of many-body perturbation theory corrects a starting functional's band edges for screened exchange and correlation. Excitons, phonons and spin–orbit coupling, which usually lower absorption edges, are left out. Started from r²SCAN it averaged 0.1 eV above 24 simple solids' measured gaps, and started from HSE06 0.3, scattering by 0.2. Those tests extrapolated the basis, where this calculation takes the DFT code's correction for it, and their errors needn't hold where compact d or f levels form a band edge. The DFT code calculates the quasiparticle levels. Our own scripts extrapolate them in k-points, apply the DFT code's correction for the incomplete basis, interpolate the corrections onto the crystal's denser bands, and for heavy atoms may estimate spin–orbit coupling from its effect in r²SCAN."}, "notes": ["G₀W₀ from HSE06, by the DFT code, on the structure that r²SCAN relaxed in the DFT code, with the screening's full dependence on frequency and without spin–orbit coupling or phonons."], "caution": "Some of these results are doubtful; see the notes after them.", "values": {"band_gap_by_G₀W₀_from_HSE06_in_eV": 5.01, "least_direct_gap_by_G₀W₀_from_HSE06_in_eV": 5.07, "excess_of_the_least_direct_gap_over_the_band_gap_by_G₀W₀_from_HSE06_in_eV": 0.06}, "structure": {"cell": {"a": 15.625, "b": 3.787, "c": 9.138, "beta": 99.81}, "sites": [["K", "4i", 0.4545, 0, 0.2448], ["Ti", "4i", 0.1146, 0, 0.0965], ["Ti", "4i", 0.1709, 0, 0.4376], ["Ti", "4i", 0.2319, 0, 0.7761], ["O", "2a", 0, 0, 0], ["O", "4i", 0.0779, 0, 0.2908], ["O", "4i", 0.1346, 0, 0.6159], ["O", "4i", 0.1669, 0, 0.9157], ["O", "4i", 0.2392, 0, 0.2406], ["O", "4i", 0.2965, 0, 0.5716], ["O", "4i", 0.3581, 0, 0.887]], "relaxed_in": "r²SCAN", "starting_structure": "a measured one from the Crystallography Open Database"}, "notes_on_the_results": {"notes": ["Band gap by G₀W₀: 5.01 eV, indirect, from the zone-boundary point k = (0.5, 0.5, 0) to Γ. The least direct gap is 5.07 eV, at a point near k = (1, 0.33, 0). Other k-points, in another valley or along a flat band, lie so near an edge in energy that whether the gap is direct is too close to tell. Taken at face value, the valence band is about as high at the zone-boundary point k = (0.5, 0.5, −0.5) as at the zone-boundary point k = (0.5, 0.5, 0), and the conduction band is 0.02 eV higher at the zone-boundary point k = (0, 0, 0.5) than at Γ. In r²SCAN the valence-band top is at the zone-boundary point k = (0.5, 0.5, −0.5), where G₀W₀'s band is too near its own top to tell which is higher. Here k is in the reciprocal axes of the conventional cell.", "In HSE06, G₀W₀'s two edge states lie 4.50 eV apart. With bare exact exchange in place of HSE06's exchange and correlation they would lie 15.5 eV apart, so screening takes back 10.5 eV. The quasiparticles' weights Z are 0.76 at the top and 0.77 at the bottom.", "Convergence: 24 k-points, with the screening and the empty bands cut off at 100 eV, give an unconverged 5.10 eV between the final edge states. Extrapolating the mesh, from 10 and 24 points, changes that by 0.00 eV. The DFT code's own correction for the incomplete basis, taken from two further runs on that finer mesh, one without it and one with it and with the program's own choice of bands and screening cutoff, changes those states' separation by −0.08 eV. The numerical error is about ±0.25 eV, mostly from the basis. That error's share from the basis isn't measured for this crystal, but is taken as 40% of the correction, and at least 0.25 eV.", "The compact d levels of Ti converge very slowly with the basis in GW, so where they form a band edge, the gap rests on the DFT code's correction for that basis, and may be off by a few tenths of an eV. But its accuracy isn't established for Ti, where the error may be larger."], "on_the_method": {"caveats": ["The compact d levels of Ti converge very slowly with the basis in GW, so where they form a band edge, the gap rests on the DFT code's correction for that basis, and may be off by a few tenths of an eV. But its accuracy isn't established for Ti, where the error may be larger.", "The numerical error is about ±0.25 eV, mostly from the basis. That error's share from the basis isn't measured for this crystal, but is taken as 40% of the correction, and at least 0.25 eV."], "uncertainty_of_the_calculation": {"band gap": "0.25 eV"}}}, "run_times": {"this_calculation": ["G₀W₀@HSE06 quasiparticle energies with their ground state (21 atoms, 10 k-points, 689 bands, 100 eV screening cutoff): 3.2 min on 4 vCPUs (Intel Xeon).", "G₀W₀@HSE06 quasiparticle energies with their ground state (21 atoms, 24 k-points, 689 bands, 100 eV screening cutoff): 88 s on 16 vCPUs (Intel Xeon).", "G₀W₀@HSE06 quasiparticle energies without the basis correction, with their ground state (21 atoms, 24 k-points, 689 bands, 100 eV screening cutoff): 2.2 min on 16 vCPUs (Intel Xeon).", "G₀W₀@HSE06 quasiparticle energies with the basis correction, with their ground state (21 atoms, 24 k-points, 489 bands, 100 eV screening cutoff): 2.6 min on 16 vCPUs (Intel Xeon).", "r²SCAN single point with band energies (21 atoms, 36 k-points, bands at 10 k-points): 15 s on 4 vCPUs (Intel Xeon).", "Together these used 1.9 vCPU-hours."]}}